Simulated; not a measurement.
{"formula": "YbP", "space_group": "Fm-3m", "property": "a calculation that gave no result", "of": "relaxed structure and ground state", "method": {"name": "r²SCAN0", "program": "dft", "in_general": "The crystal is relaxed with density functional theory in a plane-wave PAW code, using r²SCAN0, a hybrid of r²SCAN with a quarter of exact exchange, with spin. DFT starts from a learned potential's guess (PET-MAD or PET-OMat) where that lies near the starting structure, and from the starting structure too where the guess goes far. A few collinear magnetic orders are tried wherever a moment survives, and the relaxation keeps the starting symmetry unless such an order lowers it. All this is at 0 K, for perfectly ordered crystals, without zero-point energy, spin–orbit coupling, a Hubbard U or long-range dispersion forces. Here r²SCAN relaxes each crystal first and searches its magnetic orders. r²SCAN0 then relaxes it again on a coarser k-mesh, and its energy is corrected to the usual mesh by the change that r²SCAN shows between the two. In HSE06, where we tested it, that leaves an error of about 2 meV per atom in an insulator, and up to 20 in a metal. Where both functionals give a crystal no moments and a gap of over 0.15 eV, and r²SCAN shows that the coarser mesh displaces its structure, that is corrected in the same way."}, "notes": ["Its times may leave out other runs that it had begun."], "structure": {"relaxed_in": null, "starting_structure": "a calculated one from the Materials Project", "before_relaxation": {"space_group": "Fm-3m", "cell": {"a": 5.8}, "sites": [["Yb", "4a", 0, 0, 0], ["P", "4b", 0.5, 0.5, 0.5]]}}, "notes_on_the_results": {"notes": ["The electrons did not reach self-consistency."]}, "run_times": {"this_calculation": ["r²SCAN single point, 7 runs: from 2 s (2 atoms, 11×11×11 k-mesh, light settings) to 1.9 min (4 atoms, 864 k-points, spin-polarised, light settings) on 4 vCPUs, summing to 3.3 min.", "r²SCAN relaxation, 2 runs (2 atoms, spin-polarised): 38 s (17×17×17 k-mesh, 4 steps) and 81 s (12×12×12 k-mesh, 5 steps) on 4 vCPUs.", "r²SCAN relaxation, 2 runs (4 atoms, 2,916 k-points, spin-polarised): 59 s (5 steps) and 2.1 min (4 steps) on 16 vCPUs (AMD EPYC).", "r²SCAN0 relaxation, with its SCF unconverged, 2 runs (4 atoms, 256 k-points, spin-polarised): 31 to 50 s each on 16 vCPUs (Intel Xeon).", "Together these used 92 vCPU-minutes."]}}